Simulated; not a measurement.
{"formula": "La2ScPd9", "space_group": "P4/mmm", "property": "relaxed structure and formation energy", "method": {"name": "r²SCAN", "program": "dft", "known_error": "On alloys and other crystals with few anions or none in our tests, it missed measured formation enthalpies by 0.05 eV per atom and volumes by 1.5% on average. Its competing phases and elements may have used any of our builds. Put on one zero, their energies agreed within 0.13 meV per atom in nine of ten, but about one magnetic run in fifty ended in another state."}, "notes": ["A learned potential took the relaxation's first steps, and DFT finished it. No distortion of lower symmetry was looked for, except any that an order of spins or orbitals brings, so the crystal may be unstable against one.", "The hull is built from a list of measured and predicted phases of these elements, in the same method. Most of those were relaxed by a learned potential and then loosely by DFT, which in a few left the potential's cell as it was.", "In our tests the cohesive energies of 22 transition metals missed by 0.4 eV per atom on average, and a compound carries its elements' errors in proportion.", "The states at the Fermi level are averaged over about 0.1 eV.", "A label such as Pd1 counts that element's sites, in the structure's order.", "The formation energy is relative to double hcp La, hcp Sc (ferromagnetic in r²SCAN, unlike the real metal; the moments lower that metal by about 40 meV per Sc atom) and fcc Pd (ferromagnetic in r²SCAN, unlike the real metal; the moments lower that metal by about 10 meV per Pd atom).", "Our list of phases has no other structure of this formula, so none was compared."], "structure": {"cell": {"a": 4.143, "c": 12.293}, "sites": [["La", "2g", 0, 0, 0.3253], ["Sc", "1a", 0, 0, 0], ["Pd", "1c", 0.5, 0.5, 0], ["Pd", "2e", 0, 0.5, 0.5], ["Pd", "2h", 0.5, 0.5, 0.3276], ["Pd", "4i", 0, 0.5, 0.1524]], "relaxed_in": "r²SCAN", "before_relaxation": {"source": "a calculated one from the Alexandria database", "space_group": "P4/mmm", "cell": {"a": 4.188, "c": 12.315}, "sites": [["La", "2g", 0, 0, 0.3254], ["Sc", "1a", 0, 0, 0], ["Pd", "1c", 0.5, 0.5, 0], ["Pd", "2e", 0, 0.5, 0.5], ["Pd", "2h", 0.5, 0.5, 0.3275], ["Pd", "4i", 0, 0.5, 0.1527]]}}, "values": {"formation_energy_eV_per_atom": -0.827, "energy_above_hull_meV_per_atom": 9, "cohesive_energy_eV_per_atom": 4.89, "band_gap_eV": 0.0, "states_at_fermi_level_per_eV_per_atom": 0.25, "unenhanced_sommerfeld_coefficient_mJ_per_K2_per_mol_of_atoms": 0.59, "density_g_per_cm3": 10.08, "volume_Å3_per_atom": 17.59, "magnetic_order": "none", "dimensions_of_bonding": 3, "is_polar": false, "nearest_neighbours_Å": {"Pd–Pd": 2.79, "Sc–Pd": 2.79, "La–Pd": 2.93}, "neighbours": {"La": "12 Pd (4 at 2.93, 4 at 2.97 and 4 at 2.98 Å) [cuboctahedron]", "Sc": "12 Pd (8 at 2.79 and 4 at 2.93 Å) [cuboctahedron]", "Pd1": "8 Pd at 2.79 Å and 4 Sc at 2.93 Å [cuboctahedron]", "Pd2": "8 Pd (4 at 2.93 and 4 at 2.96 Å) and 4 La at 2.98 Å [cuboctahedron]", "Pd3": "4 La at 2.93 Å and 8 Pd (4 at 2.96 and 4 at 2.99 Å) [cuboctahedron]", "Pd4": "2 Sc at 2.79 Å, 8 Pd (2 at 2.79, 4 at 2.93 and 2 at 2.99 Å) and 2 La at 2.97 Å [cuboctahedron]"}, "shortest_distances_of_other_pairs_Å": {"La–Sc": 4.0}, "lowest_mixture_of_other_formulas": [{"formula": "LaPd3", "space_group": "Pm-3m", "share_of_atoms": 0.667, "formation_energy_eV_per_atom": -0.82, "structure_is_from": "the Materials Project"}, {"formula": "ScPd3", "space_group": "Pm-3m", "share_of_atoms": 0.333, "formation_energy_eV_per_atom": -0.867, "structure_is_from": "the Materials Project"}], "energy_above_that_mixture_meV_per_atom": 9}, "notes_on_the_results": {"notes": ["The relaxed crystal is itself among the listed phases, one from Alexandria.", "No lower state came from starting with parallel spins."]}, "run_times": {"relaxation_and_ground_state": ["The learned potential PET-MAD, first guess at the structure, which DFT may not use (12 atoms): 14 s on 4 vCPUs (AMD EPYC).", "r²SCAN single point, 5 runs (12 atoms): from 12 s (144 k-points, light settings) to 25 s (432 k-points) on 4 vCPUs (AMD EPYC), summing to 95 s.", "r²SCAN relaxation (12 atoms, 243 k-points, 5 steps): 13 s on 16 vCPUs (AMD EPYC).", "r²SCAN single point with band energies (12 atoms, 196 k-points, bands at 121 k-points): 13 s on 16 vCPUs (AMD EPYC).", "Together these used 14 vCPU-minutes."]}}